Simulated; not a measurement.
{"material": "amorphous SiO₂/largely crystalline HfO₂ with an oxide layer of 75% P and 25% Dy", "family": "dipole layers between amorphous silica and largely crystalline hafnia", "design": {"dopant": "Dy", "codopant": "P", "share": 75}, "added_cations_1e14_per_cm2": {"Dy": 1.81, "P": 5.44}, "method": "Learned potentials made this structure. NEP89 quenched the two films, and PET-MAD relaxed them, and then, with every mass set to 25 u, melted the middle of the stack at 5000 K, held it at 3200 K for 4.5 ps, cooled it to 1400 K in 9 ps and then to 100 K, and relaxed it. r²SCAN in our DFT code at 500 eV (PAW, Γ point, dipole correction) then relaxed it for up to 12 steps, towards 0.12 eV/Å. Atoms tagged 0 stayed where the potentials put them, and those tagged 2 moved as one body. The undoped stacks' and crystalline oxides' values were calculated beforehand in our DFT code, with the same PAW files. A threshold shift is the vacuum step of a blank, which is the same stack with a layer of HfO₂, less this stack's. The learned potential is poor for open 4f shells, so it melted Y in place of Dy, and only the DFT relaxation tells the two apart. There Dy is trivalent, with its 4f electrons held in the core, so their levels are left out of the gap. In trials with P alone, no chain of bonds joined the silica to the hafnia in 3 of 16 cells. The shift of such a cell is that of two separate faces with the oxide between them, and not of a bonded gate stack.", "check_against_measurements": "This method missed its check: for six elements, differences between mean shifts were 0.32 V off, where 0.25 was allowed and predicting no change gives 0.44. That supports a large change's direction, and not its size. The other quantities are unchecked. Measured with Dy alone, in other stacks: about −0.25 V from a 1 nm cap, of which an unknown share reached the interface (Van Elshocht et al., Journal of Vacuum Science and Technology B 27, 209, 2009). No measured shift was compared for P.", "limits": "There is no silicon channel, gate metal or fixed charge, and the layer was put at the interface by hand. The potentials have no explicit long-range electrostatics. PET-MAD's energies favour large dipoles more than r²SCAN's do, so it probably exaggerates differences between layers. The slab's free faces can set its gap. The melt's height is fixed by an assumed volume for each oxide, which the added thickness mostly repeats.", "note": "This is one small glass. Its step scatters from glass to glass by 0.6 to 1.2 V, depending on the layer, so only the mean of many is a prediction. A state's shares are as our DFT code divides it among the atoms, and another division would give other shares.", "caution": "Some of these results are doubtful; see the notes after them.", "zero_of_the_shifts": "The blank only adds HfO₂ to HfO₂, which should shift nothing, yet its vacuum step lies 0.26 ± 0.05 V from that of the stack with no layer, for an unknown cause. So the zero of these shifts is unsure by about that much, and those from the blank were mostly more negative than the measured ones.", "threshold_shift_of_all_cells_V": {"mean": -0.463, "standard_error": 0.103, "cells": 126, "mean_from_the_stack_with_no_layer": -0.189}, "r2SCAN": {"vacuum_step_hafnia_less_silica_eV": -0.126, "slab_gap_eV": 3.778, "highest_filled_state_shares": {"O": 0.93, "Si": 0.0, "Hf": 0.06, "Dy": 0.0, "P": 0.0}, "lowest_empty_state_shares": {"O": 0.48, "Si": 0.03, "Hf": 0.48, "Dy": 0.01, "P": 0.01}, "threshold_shift_V": -0.976, "largest_force_left_eV_per_angstrom": 0.065, "dopants": {"Dy": {"effective_coordination_number": 6.04, "oxygen_bond_angstrom": 2.294, "share_of_its_oxygens_on_Si": 0.23, "share_of_its_oxygens_on_Hf": 0.62}, "P": {"effective_coordination_number": 3.91, "oxygen_bond_angstrom": 1.539, "share_of_its_oxygens_on_Si": 0.26, "share_of_its_oxygens_on_Hf": 0.52}}, "Si_O_Si_bridges": 44, "oxygens_on_one_Si": 9, "O_O_bonds": 0}, "structure_from_the_learned_potentials": {"cell_angstrom": [10.5, 10.5, 30.0], "elements": "O Si O Si O O Si Si O Si O Si O O O O Si O O O O Si Si O O O Si O O O O O Si O O O O Si O O O O Si O O Si Si Si O O O Si O O Si O O O O O O Si Si O O O O O Si Si Si Si O O O O O Hf O Hf O Hf O O O O Hf O O O Hf O O O Hf Hf O O O O O Hf O O O Hf O O O O O Hf Hf Hf Hf Hf Hf O O Hf O O O O Hf Hf O Hf O O Hf O Hf O O O O Hf Hf Hf O O O O O Dy O O P Dy P O P P O O O O O O O P O O O O P O O O", "tags": "11000111100000111010100001100110101010001001010000001100100111111111110012121112111122121221121111122122122212211212212221221212222211112212121111111111111111111111111111", "positions_angstrom": [[3.022, 9.78, 13.328], [7.302, 3.125, 11.086], [5.775, 4.204, 5.482], [0.482, 7.724, 6.125], [7.397, 4.171, 7.491], [2.928, 3.53, 9.85], [6.733, 0.224, 11.368], [2.192, 9.784, 14.73], [6.036, 3.883, 11.776], [7.151, 4.893, 6.045], [1.87, 5.605, 8.36], [2.647, 4.184, 8.37], [4.549, 8.046, 6.383], [10.038, 4.964, 7.356], [6.959, 2.742, 9.557], [5.232, 6.264, 10.777], [6.408, 6.511, 9.7], [0.224, 9.252, 5.58], [7.405, 7.8, 9.809], [6.677, 8.81, 7.496], [5.222, 0.085, 11.895], [1.114, 0.074, 6.033], [10.056, 5.0, 5.725], [2.691, 8.866, 8.286], [0.391, 0.531, 7.401], [1.077, 4.688, 11.092], [2.051, 3.428, 11.199], [0.072, 7.45, 7.7], [1.223, 1.496, 5.252], [9.942, 5.849, 9.711], [9.914, 1.147, 9.709], [8.544, 4.627, 5.221], [2.389, 8.743, 9.948], [0.797, 4.043, 5.245], [10.2, 10.466, 12.058], [3.434, 2.932, 5.536], [6.935, 10.27, 9.821], [5.918, 7.465, 7.014], [4.088, 4.281, 7.635], [10.306, 6.548, 5.243], [5.334, 8.34, 13.216], [8.363, 1.619, 7.586], [0.286, 5.98, 8.381], [1.51, 7.416, 10.512], [2.669, 10.062, 6.086], [5.797, 5.456, 12.076], [9.507, 0.617, 8.209], [7.537, 9.067, 8.841], [5.611, 6.534, 8.306], [2.092, 7.518, 6.073], [8.942, 9.605, 8.313], [4.738, 3.371, 6.439], [8.75, 3.862, 11.402], [1.323, 1.996, 11.354], [7.131, 2.637, 7.976], [1.788, 3.089, 7.498], [7.533, 5.405, 10.035], [5.706, 2.26, 7.209], [6.842, 6.506, 6.077], [6.608, 5.964, 18.169], [3.667, 8.781, 10.951], [8.926, 5.429, 10.942], [4.328, 9.282, 12.411], [7.156, 6.124, 12.55], [2.882, 3.773, 12.608], [2.095, 6.195, 12.812], [1.419, 8.312, 14.865], [1.481, 10.066, 10.226], [0.505, 0.691, 10.81], [0.968, 6.254, 11.542], [1.808, 2.898, 5.861], [3.081, 8.616, 6.72], [4.883, 7.068, 16.682], [2.018, 9.002, 24.775], [8.942, 9.959, 21.04], [5.518, 9.0, 24.771], [3.636, 8.907, 20.067], [0.326, 9.873, 20.08], [0.012, 5.06, 19.191], [3.769, 2.602, 24.338], [4.653, 3.995, 17.442], [5.266, 4.407, 19.293], [9.563, 2.308, 19.14], [2.156, 5.61, 21.123], [3.771, 4.072, 22.947], [7.271, 4.071, 22.956], [4.067, 7.017, 20.782], [2.027, 6.559, 24.72], [1.909, 0.119, 21.1], [0.268, 4.075, 22.959], [7.268, 2.598, 24.342], [3.174, 9.979, 16.028], [5.718, 0.195, 21.009], [9.018, 6.558, 24.727], [0.373, 6.289, 20.747], [0.899, 3.319, 18.67], [4.153, 0.398, 18.36], [9.557, 10.377, 18.489], [2.148, 7.203, 16.929], [2.022, 3.751, 24.767], [7.273, 1.346, 22.756], [3.738, 0.596, 20.312], [3.777, 6.6, 22.761], [0.261, 1.349, 22.761], [0.772, 2.06, 17.067], [5.521, 5.189, 23.244], [0.266, 9.32, 22.962], [7.272, 6.598, 22.765], [5.25, 5.322, 21.071], [3.767, 9.32, 22.955], [9.017, 3.749, 24.775], [10.076, 1.792, 15.465], [3.42, 5.398, 16.916], [3.77, 7.851, 24.348], [2.441, 0.899, 17.404], [0.268, 7.854, 24.355], [9.019, 5.19, 23.251], [2.344, 2.069, 19.231], [5.52, 1.306, 24.707], [7.269, 7.85, 24.352], [3.768, 1.345, 22.756], [8.411, 7.342, 19.632], [7.271, 9.318, 22.957], [5.52, 6.556, 24.721], [7.272, 8.822, 20.238], [0.267, 2.602, 24.345], [4.965, 2.542, 20.233], [5.52, 10.434, 23.238], [0.271, 6.601, 22.77], [9.017, 9.001, 24.779], [2.017, 10.437, 23.244], [5.516, 3.748, 24.768], [8.453, 5.384, 19.183], [8.954, 0.9, 13.985], [7.188, 3.795, 19.653], [9.071, 5.305, 21.147], [2.017, 1.31, 24.712], [9.017, 10.438, 23.245], [6.772, 1.973, 20.723], [2.022, 5.191, 23.245], [9.073, 5.033, 17.122], [9.015, 1.307, 24.718], [2.949, 4.978, 14.866], [1.905, 4.379, 17.446], [7.348, 1.657, 11.752], [3.666, 8.658, 17.944], [5.833, 7.906, 21.036], [8.637, 1.538, 16.878], [9.538, 5.194, 15.682], [7.398, 7.65, 14.032], [9.088, 10.156, 13.106], [7.432, 0.999, 19.07], [3.088, 5.127, 13.388], [0.846, 7.516, 16.127], [7.752, 9.798, 12.33], [9.887, 6.319, 12.024], [3.909, 6.143, 18.918], [8.564, 5.816, 14.75], [9.306, 8.897, 13.882], [4.546, 5.555, 13.146], [7.256, 7.609, 16.26], [6.285, 7.264, 17.346], [1.14, 0.538, 14.935], [0.759, 8.039, 20.063], [10.26, 8.182, 16.833], [9.982, 3.77, 15.167], [8.814, 1.189, 18.373], [1.631, 9.986, 18.347], [0.408, 6.063, 15.572], [6.113, 8.452, 18.349]]}, "structure_after_r2SCAN": {"cell_angstrom": [10.5, 10.5, 30.0], "elements": "O Si O Si O O Si Si O Si O Si O O O O Si O O O O Si Si O O O Si O O O O O Si O O O O Si O O O O Si O O Si Si Si O O O Si O O Si O O O O O O Si Si O O O O O Si Si Si Si O O O O O Hf O Hf O Hf O O O O Hf O O O Hf O O O Hf Hf O O O O O Hf O O O Hf O O O O O Hf Hf Hf Hf Hf Hf O O Hf O O O O Hf Hf O Hf O O Hf O Hf O O O O Hf Hf Hf O O O O O Dy O O P Dy P O P P O O O O O O O P O O O O P O O O", "tags": "11000111100000111010100001100110101010001001010000001100100111111111110012121112111122121221121111122122122212211212212221221212222211112212121111111111111111111111111111", "positions_angstrom": [[3.176, 9.629, 13.202], [7.415, 3.074, 11.064], [5.775, 4.204, 5.482], [0.482, 7.724, 6.125], [7.397, 4.171, 7.491], [2.943, 3.499, 9.819], [6.829, 0.187, 11.352], [2.296, 9.734, 14.562], [6.156, 3.816, 11.781], [7.151, 4.893, 6.045], [1.87, 5.605, 8.36], [2.647, 4.184, 8.37], [4.549, 8.046, 6.383], [10.038, 4.964, 7.356], [6.98, 2.713, 9.553], [5.309, 6.167, 10.73], [6.472, 6.467, 9.649], [0.224, 9.252, 5.58], [7.4, 7.803, 9.808], [6.677, 8.81, 7.496], [5.334, 0.031, 11.896], [1.114, 0.074, 6.033], [10.056, 5.0, 5.725], [2.691, 8.866, 8.286], [0.391, 0.531, 7.401], [1.12, 4.67, 11.088], [2.094, 3.416, 11.184], [0.072, 7.45, 7.7], [1.223, 1.496, 5.252], [10.001, 5.9, 9.765], [9.971, 1.12, 9.702], [8.544, 4.627, 5.221], [2.469, 8.743, 9.939], [0.797, 4.043, 5.245], [10.316, 10.346, 11.974], [3.434, 2.932, 5.536], [6.95, 10.284, 9.786], [5.918, 7.465, 7.014], [4.088, 4.281, 7.635], [10.306, 6.548, 5.243], [5.528, 8.195, 13.026], [8.363, 1.619, 7.586], [0.286, 5.98, 8.381], [1.558, 7.459, 10.499], [2.669, 10.062, 6.086], [5.942, 5.392, 11.996], [9.507, 0.617, 8.209], [7.537, 9.067, 8.841], [5.611, 6.534, 8.306], [2.092, 7.518, 6.073], [8.942, 9.605, 8.313], [4.738, 3.371, 6.439], [8.815, 3.873, 11.355], [1.351, 1.995, 11.378], [7.131, 2.637, 7.976], [1.788, 3.089, 7.498], [7.624, 5.379, 9.873], [5.706, 2.26, 7.209], [6.842, 6.506, 6.077], [6.727, 5.852, 17.934], [3.822, 8.718, 10.834], [8.874, 5.503, 11.022], [4.482, 9.167, 12.305], [7.422, 6.054, 12.249], [3.027, 3.77, 12.515], [2.294, 6.2, 12.654], [1.496, 8.288, 14.716], [1.648, 10.119, 10.221], [0.592, 0.675, 10.784], [1.021, 6.252, 11.482], [1.808, 2.898, 5.861], [3.081, 8.616, 6.72], [5.007, 7.0, 16.476], [2.12, 8.884, 24.54], [9.022, 9.92, 20.796], [5.62, 8.882, 24.535], [3.734, 8.812, 19.849], [0.441, 9.833, 19.848], [0.121, 5.018, 18.961], [3.871, 2.484, 24.102], [4.7, 3.858, 17.267], [5.376, 4.257, 19.107], [9.678, 2.315, 18.871], [2.241, 5.535, 20.869], [3.873, 3.954, 22.711], [7.372, 3.952, 22.72], [4.131, 6.91, 20.559], [2.129, 6.441, 24.484], [2.024, 0.04, 20.879], [0.37, 3.956, 22.723], [7.37, 2.48, 24.106], [3.272, 9.958, 15.85], [5.869, 0.057, 20.766], [9.12, 6.44, 24.491], [0.456, 6.235, 20.516], [1.032, 3.286, 18.472], [4.323, 0.32, 18.182], [9.729, 10.39, 18.241], [2.25, 7.154, 16.745], [2.124, 3.632, 24.531], [7.374, 1.227, 22.52], [3.868, 0.487, 20.131], [3.879, 6.482, 22.525], [0.363, 1.23, 22.525], [0.955, 2.02, 16.842], [5.623, 5.071, 23.008], [0.368, 9.202, 22.726], [7.373, 6.48, 22.529], [5.33, 5.214, 20.837], [3.869, 9.202, 22.719], [9.118, 3.631, 24.539], [10.271, 1.783, 15.255], [3.533, 5.335, 16.778], [3.872, 7.733, 24.112], [2.638, 0.894, 17.254], [0.37, 7.735, 24.119], [9.12, 5.072, 23.015], [2.502, 2.06, 19.042], [5.622, 1.188, 24.472], [7.37, 7.732, 24.116], [3.869, 1.227, 22.52], [8.498, 7.215, 19.476], [7.372, 9.199, 22.721], [5.622, 6.438, 24.485], [7.346, 8.68, 20.118], [0.369, 2.484, 24.11], [5.117, 2.412, 20.051], [5.621, 10.316, 23.002], [0.372, 6.483, 22.534], [9.118, 8.883, 24.544], [2.119, 10.319, 23.008], [5.618, 3.63, 24.532], [8.561, 5.265, 18.979], [9.054, 0.861, 13.85], [7.294, 3.683, 19.449], [9.185, 5.169, 20.919], [2.119, 1.192, 24.476], [9.119, 10.319, 23.009], [6.935, 1.834, 20.492], [2.123, 5.072, 23.009], [9.218, 4.911, 16.895], [9.116, 1.189, 24.482], [3.049, 4.974, 14.738], [1.96, 4.36, 17.207], [7.479, 1.606, 11.718], [3.797, 8.611, 17.728], [5.884, 7.79, 20.885], [8.799, 1.526, 16.612], [9.664, 5.124, 15.464], [7.581, 7.572, 13.918], [9.201, 10.098, 13.027], [7.562, 0.981, 18.766], [3.242, 5.132, 13.275], [0.94, 7.474, 15.97], [7.874, 9.724, 12.238], [9.976, 6.345, 12.051], [4.009, 6.054, 18.698], [8.619, 5.7, 14.564], [9.408, 8.85, 13.824], [4.739, 5.507, 13.112], [7.375, 7.56, 16.094], [6.396, 7.175, 17.166], [1.257, 0.5, 14.62], [0.839, 7.999, 19.858], [10.352, 8.109, 16.7], [10.17, 3.747, 14.892], [8.95, 1.173, 18.11], [1.798, 9.975, 18.169], [0.481, 6.057, 15.338], [6.213, 8.334, 18.196]]}, "notes_on_the_results": {"known_limit": "Where our DFT code holds a lanthanide's 4f shell in the core, it uses pslibrary's PAW files with an added f projector. That projector was set by agreement with VASP, so a repeat in VASP isn't wholly independent. "}, "run_times": ["melt and quench of 2 cells with the learned potential PET-MAD, 64 runs (170 atoms): 3,767 to 6,128 s each on 4 vCPUs (AMD EPYC).", "r²SCAN relaxation in our DFT code, 128 runs (170 atoms): 126 to 942 s each on 16 vCPUs (AMD EPYC, Intel Xeon).", "HSE06 single point in our DFT code, 4 runs (170 atoms): 458 to 932 s each on 16 vCPUs (AMD EPYC, Intel Xeon)."]}